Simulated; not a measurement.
{"formula": "Ba3Hf2O5S2", "space_group": "I4/mmm", "property": "phonon spectrum", "method": {"name": "harmonic phonons by finite displacements in r²SCAN", "program": "The DFT code for the forces and phonopy 4.13 for the interpolation, with our own scripts for the force constants and sums", "known_error": "In our tests of r²SCAN on insulators without moments, the highest optical frequency at Γ, without any longitudinal shift, was typically 1.3% from the measured one (91 crystals) and the entropy at 298 K 1.2% (62), with nine in ten within about 6 and 4%, but one soft polar mode was 30% too low."}, "notes": ["The force constants are from frozen waves at 4 distinct wavevectors, on a superlattice that is at least 8 Å across.", "The LO–TO splitting is from Born charges and ε∞ found by perturbation theory with r²SCAN.", "The optical frequencies at Γ are without the shift of the longitudinal modes.", "On a superlattice under 10 Å across the displacements may be off by 5% or more, since it has few of the long waves on which they rest.", "The sums over the modes are given whether or not the crystal survives to each temperature, and leave out anharmonicity and thermal expansion.", "An instability between the calculated wavevectors could be missed, as could a weak one to a uniform strain.", "The Debye temperature is that of a Debye spectrum with the same mean frequency, and can lie far from the usual one, which rests on the sound waves.", "The dispersion's lines are in the reciprocal axes of the conventional cell, and run from Γ up to the wave that doubles the primitive cell. A point with * is interpolated, which is least sure for the lowest branches, and can make a real mode imaginary. At ζ = 0 the longitudinal modes have their shift for that direction. On a superlattice under 10 Å across, a low mode with * can be off by half or more, as one was in our test of HfVGe.", "Wavevectors q are in the reciprocal axes of the conventional cell.", "The values leave out spin–orbit coupling.", "The remaining notes are on the crystal's structure and ground state.", "The gap in r²SCAN is typically 20 to 30% too narrow, by our tests.", "With spin–orbit coupling a gap in r²SCAN is usually too narrow, so it needn't be nearer the real one than the gap without."], "values": {"has_imaginary_modes": false, "highest_frequency_cm-1": 750, "optical_frequencies_at_gamma_cm-1": [58, 58, 73, 73, 95, 97, 97, 98, 108, 108, 125, 149, 158, 158, 194, 194, 207, 232, 232, 237, 237, 246, 246, 246, 263, 293, 349, 414, 418, 418, 436, 436, 688], "highest_longitudinal_frequency_at_gamma_cm-1": 750, "frequencies_at_zone_boundary_cm-1": {"q = (0, 0, 1)": [24, 24, 49, 49, 49, 78, 78, 80, 94, 94, 102, 108, 108, 131, 153, 158, 158, 194, 194, 234, 234, 234, 234, 246, 247, 247, 263, 291, 306, 401, 414, 418, 418, 436, 436, 749], "q = (1/2, 1/2, 0)": [66, 73, 75, 78, 80, 91, 92, 96, 97, 126, 126, 138, 138, 140, 193, 204, 204, 220, 222, 229, 235, 243, 248, 248, 251, 303, 304, 362, 362, 384, 407, 473, 480, 525, 697, 743], "q = (1/2, 0, 1/2)": [72, 73, 81, 86, 90, 91, 95, 96, 111, 111, 133, 145, 145, 165, 170, 176, 199, 228, 233, 235, 247, 256, 261, 286, 291, 293, 302, 310, 333, 338, 383, 412, 413, 524, 644, 716]}, "dispersion_cm-1": {"(ζ, 0, 0)": {"ζ = 0": [0, 0, 0, 58, 58, 73, 78, 95, 97, 97, 98, 108, 108, 125, 149, 158, 194, 194, 207, 231, 232, 237, 237, 245, 246, 246, 263, 293, 349, 358, 414, 418, 418, 436, 541, 688], "ζ = 1/2*": [72, 72, 81, 86, 90, 91, 95, 96, 111, 111, 133, 144, 146, 165, 170, 176, 199, 224, 233, 245, 246, 247, 264, 286, 291, 293, 302, 310, 333, 339, 383, 412, 413, 524, 644, 716], "ζ = 1": [24, 24, 49, 49, 49, 78, 78, 80, 94, 94, 102, 108, 108, 131, 153, 158, 158, 194, 194, 234, 234, 234, 234, 246, 247, 247, 263, 291, 306, 401, 414, 418, 418, 436, 436, 749]}, "(ζ, ζ, 0)": {"ζ = 0": [0, 0, 0, 58, 58, 73, 78, 95, 97, 97, 98, 108, 108, 125, 149, 158, 194, 194, 207, 231, 232, 237, 237, 245, 246, 246, 263, 293, 349, 358, 414, 418, 418, 436, 541, 688], "ζ = 1/4*": [62, 65, 77, 82, 84, 86, 87, 102, 123, 124, 138, 141, 144, 163, 167, 189, 207, 208, 217, 222, 229, 238, 239, 256, 274, 280, 305, 325, 352, 359, 404, 439, 451, 495, 622, 705], "ζ = 1/2": [66, 73, 75, 78, 80, 91, 92, 96, 97, 126, 126, 138, 138, 140, 193, 204, 204, 220, 222, 229, 235, 243, 248, 248, 251, 303, 304, 362, 362, 384, 407, 473, 480, 525, 697, 743]}, "(0, 0, ζ)": {"ζ = 0": [0, 0, 0, 58, 58, 73, 73, 97, 97, 98, 107, 108, 108, 128, 149, 158, 158, 194, 194, 232, 232, 237, 237, 246, 246, 246, 263, 293, 305, 401, 414, 418, 418, 436, 436, 750], "ζ = 1/2*": [16, 16, 31, 54, 54, 76, 76, 92, 96, 96, 104, 108, 108, 130, 152, 158, 158, 194, 194, 232, 232, 236, 236, 246, 246, 246, 263, 292, 306, 401, 414, 418, 418, 436, 436, 749], "ζ = 1": [24, 24, 49, 49, 49, 78, 78, 80, 94, 94, 102, 108, 108, 131, 153, 158, 158, 194, 194, 234, 234, 234, 234, 246, 247, 247, 263, 291, 306, 401, 414, 418, 418, 436, 436, 749]}}, "density_of_states": {"bin_width_cm-1": 40, "percent_of_modes": [0, 9, 18, 10, 7, 15, 10, 7, 5, 2, 6, 3, 2, 1, 0, 1, 1, 2, 1]}, "mean_frequency_cm-1": 239, "mean_frequency_by_element_cm-1": {"Ba": 103, "Hf": 149, "O": 357, "S": 239}, "debye_temperature_of_the_mean_frequency_K": 459, "widest_gap_cm-1": 0, "zero_point_energy_meV_per_atom": 44.5, "vibrational_free_energy_meV_per_atom": {"50 K": 44, "100 K": 41, "200 K": 26, "298 K": 1, "600 K": -115, "1000 K": -327}, "vibrational_entropy_J_per_K_mol_atoms": {"50 K": 2.7, "100 K": 8.9, "200 K": 20.0, "298 K": 28.2, "600 K": 44.4, "1000 K": 56.8}, "isochoric_heat_capacity_J_per_K_mol_atoms": {"50 K": 5.7, "100 K": 12.5, "200 K": 19.2, "298 K": 21.8, "600 K": 24.0, "1000 K": 24.6}, "isochoric_specific_heat_at_298_K_J_per_g_K": 0.286, "mean_on_site_force_constant_N_per_m": {"Ba": 104, "Hf": 289, "O": 144, "S": 114}, "rms_displacement_along_one_axis_at_298_K_Å": {"Ba": 0.084, "Hf": 0.06, "O": 0.089, "S": 0.08}, "rms_displacement_along_one_axis_at_0_K_Å": {"Ba": 0.037, "Hf": 0.028, "O": 0.061, "S": 0.049}, "rms_displacement_by_axis_at_298_K_Å": {"Ba": {"c": 0.095, "perpendicular to c": 0.079}, "Hf": {"c": 0.06, "perpendicular to c": 0.06}, "O": {"c": 0.092, "perpendicular to c": 0.087}, "S": {"c": 0.075, "perpendicular to c": 0.082}}}, "structure": {"cell": {"a": 4.26, "c": 24.191}, "sites": [["Ba", "2a", 0, 0, 0], ["Ba", "4e", 0, 0, 0.1731], ["Hf", "4e", 0, 0, 0.4154], ["O", "2b", 0, 0, 0.5], ["O", "8g", 0, 0.5, 0.084], ["S", "4e", 0, 0, 0.3073]], "relaxed_in": "r²SCAN", "starting_structure": "a calculated one from the Alexandria database"}, "ground_state": {"method": "r²SCAN", "program": "dft", "energy_above_hull_meV_per_atom": 57, "magnetic_order": "none"}, "notes_on_the_results": {"notes": ["The zone's boundary is listed only where a wave doubles the cell. The softest mode there has 45% of its kinetic energy on Hf and 42% on Ba, and moves the atoms mostly perpendicular to c.", "The spectrum has no gap wider than 6 cm⁻¹."]}, "run_times": {"this_property": ["r²SCAN single point (12 atoms, 200 k-points): 26 s on 4 vCPUs (AMD EPYC).", "r²SCAN single point, 37 runs: from 15 s (12 atoms, 200 k-points) to 43 s (24 atoms, 100 k-points) on 16 vCPUs (AMD EPYC), summing to 17 min.", "r²SCAN DFPT permittivity and Born charges with their ground state (12 atoms, 49 k-points, further k-points of its own for the field's response): 13 s on 16 vCPUs (AMD EPYC).", "phonopy, phonon spectrum and thermal properties from given force constants (12 atoms): 3 s on 4 vCPUs (AMD EPYC).", "phonopy, phonon density of states from given force constants (12 atoms): 2 s on 4 vCPUs (AMD EPYC).", "phonopy, phonon dispersion from given force constants (12 atoms): 2 s on 4 vCPUs (AMD EPYC).", "Together these used 4.7 vCPU-hours."]}}